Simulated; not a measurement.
{"formula": "Ag2AlBSe4", "space_group": "I-4", "property": "self-trapping of a carrier as a small polaron", "of": {"carrier": "hole"}, "method": {"name": "r²SCAN supercell at one k-point, searched from several distortions in PBEsol, with the carrier's self-interaction avoided by taking its energy from an orbital of the distorted, neutral cell and its forces from a run with a twentieth of it", "program": "VASP 6.6.1, with our DFT code for the permittivities", "known_error": "In 34 cases in oxides and halides, of which only three were free holes, it agreed with measurement on whether a carrier traps itself."}, "notes": ["A starting distortion around a single atom was calculated for Se and Ag, and for no other element.", "Only a few of the crystal's bonds and sites were distorted, so a trap elsewhere isn't ruled out.", "The remaining notes are on the crystal's structure and ground state.", "r²SCAN puts Cu's and Ag's filled d levels too high, so such a compound's gap is typically 0.6 to 1.1 eV too narrow, and can close."], "values": {"trapping_energy_eV": 0.0}, "structure": {"cell": {"a": 5.87, "c": 10.145}, "sites": [["Ag", "2a", 0, 0, 0], ["Ag", "2c", 0, 0.5, 0.25], ["Al", "2b", 0, 0, 0.5], ["B", "2d", 0, 0.5, 0.75], ["Se", "8g", 0.191, 0.2773, 0.635]], "relaxed_in": "r²SCAN", "starting_structure": "a calculated one from the Alexandria database"}, "ground_state": {"method": "r²SCAN", "program": "our DFT code", "energy_above_hull_meV_per_atom": 37, "magnetic_order": "none"}, "notes_on_the_results": {"notes": ["The supercell has 48 atoms, and its images lie 10.6 Å apart. In that cell, at one mean-value k-point, away from Γ, VASP relaxed five starting distortions with PBEsol, in which none bound the hole, and then the likeliest of them with r²SCAN. In r²SCAN, at that k-point, the undistorted cell's highest filled orbital is 61% on Se and 39% on Ag, counting only what lies within spheres about the atoms.", "No self-trapped hole was found. From the likeliest starting structure it spread too far to count as localised in both functionals, even when the forces that it exerts on the atoms were artificially increased. So the trapping energy is given as 0. A large polaron, wider than the cell, isn't ruled out."]}, "run_times": {"this_property": ["Our DFT code, r²SCAN single point (8 atoms, 4×4×4 k-mesh): 5 s on 4 vCPUs (AMD EPYC 9R45).", "Our DFT code, r²SCAN DFPT Γ-point phonons, permittivity and Born charges with their ground state (8 atoms, 5×5×5 k-mesh, further k-points of its own for the field's response): 48 s on 16 vCPUs (AMD EPYC).", "pydefect, finite-size charge corrections: 3 s on 4 vCPUs (AMD EPYC)."]}}